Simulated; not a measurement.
{"formula": "RbCuO", "space_group": "I4/mmm", "property": "vacancy", "of": {"defect": "O vacancy", "charge": 0}, "method": {"name": "r²SCAN supercell, relaxed in a fixed cell", "program": "dft", "known_error": "In 25 pure metals the vacancy's energy was 0.3 eV from the measured one on average and up to 1.1 eV off, and O's in twelve oxides 0.8 eV and up to 1.9; no alloy or metallic compound was checked, and of magnetic compounds only two oxides, whose O vacancies were 0.3 and 0.9 eV too high."}, "notes": ["It is in a supercell of 60 atoms that repeats every 11.0 Å.", "In the compound the chemical potential of O is at most its element's, and wherever it is lower, the vacancy costs less by as much.", "Only the neutral defect was calculated, though in a crystal with a gap a charged one may cost less.", "The remaining notes are on the crystal's structure and ground state.", "r²SCAN puts Cu's and Ag's filled d levels too high, so such a compound's gap is typically 0.8 to 1.5 eV too narrow, and can close."], "structure": {"cell": {"a": 9.477, "c": 5.822}, "sites": [["Rb", "8i", 0.3047, 0, 0], ["Cu", "8h", 0.3645, 0.3645, 0], ["O", "8j", 0.2286, 0.5, 0]], "relaxed_in": "r²SCAN", "starting_structure": "a calculated one from the Materials Project"}, "values": {"formation_energy_with_its_atom_put_in_its_element_eV": 4.29, "the_same_with_no_atom_moved_eV": 4.57, "element_as": "O₂ molecules", "change_of_net_moment_muB": 0.0}, "ground_state": {"method": "r²SCAN", "program": "dft", "energy_above_hull_meV_per_atom": 0, "magnetic_order": "none"}, "notes_on_the_results": {"notes": ["Relaxing moves the nearest atoms: 2 Cu by 0.03 Å inwards.", "The crystal's gap in r²SCAN is 1.49 eV, and the vacancy leaves no level deep in it, and no free electrons or holes. Its filled levels lie in the valence band or near it, so any electrons that it frees lie that low, which doesn't rule out a deep donor.", "A learned potential (PET-OMat) gave DFT its first guess, and found no other low minimum by pushing the atoms around this vacancy.", "The remaining notes are on the crystal's structure and ground state.", "The crystal's relaxation began in space group I-4m2 with 12 atoms in the primitive cell, and ended within 0.03 Å of the higher symmetry of space group I4/mmm."]}, "run_times": {"this_property": ["The learned potential PET-OMat, relaxations of a supercell with a vacancy (59 atoms, 1 defect position): 79 s on 16 vCPUs (AMD EPYC).", "r²SCAN relaxation in a fixed cell, 2 runs (9 k-points): 27 s (60 atoms, 4 steps) and 31 s (59 atoms, 5 steps) on 16 vCPUs (AMD EPYC).", "r²SCAN single point, 4 runs (59 atoms): from 23 s (9 k-points) to 85 s (18 k-points) on 16 vCPUs, summing to 3.2 min.", "r²SCAN single point, 2 runs (12 atoms): 13 s (45 k-points) and 19 s (90 k-points) on 4 vCPUs (AMD EPYC).", "Together these used 90 vCPU-minutes.", "Its runs, timed or not, include those on the perfect crystal, but not any shared ones behind its element's energy."]}}